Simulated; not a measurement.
{"formula": "La2CoPt3Ge4", "space_group": "P-4m2", "property": "magnetic ground state among collinear orders", "method": {"name": "r²SCAN", "program": "dft", "known_error": "On metals of V to Ni other than oxides and halides in our tests, it told rightly whether a magnet has a net moment or is an antiferromagnet in 82 of 96, made strong magnets' net moments 14% too large on average, and gave moments to 13 of 22 that have no magnetic order. Its competing phases and elements may have used any of our builds. Put on one zero, their energies agreed within 0.13 meV per atom in nine of ten, but about one magnetic run in fifty ended in another state."}, "notes": ["The moments are spins alone, and a site's is that within a sphere whose radius is about 0.4 of its atom's shortest bond.", "The values with spin–orbit coupling rest on a further run, with no atom moved and the spins started along c. All the others leave it out.", "r²SCAN puts the magnetic metals Cr, Fe and Co too low in energy beside many of their compounds, so one that has been made can seem unstable, most of all where that element is among its competing phases.", "Plain r²SCAN's moments in the antiferromagnetic metals that we tested were about right where the measured ones are large, but 1 to 2 μB too high where those are about 2 μB or less. Plain r²SCAN also gives moments, small or large, to many metals that have no magnetic order."], "caution": "Some of these results are doubtful; see the notes after them.", "structure": {"cell": {"a": 4.348, "c": 10.085}, "sites": [["La", "2g", 0, 0.5, 0.2494], ["Co", "1a", 0, 0, 0], ["Pt", "1b", 0.5, 0.5, 0], ["Pt", "2g", 0, 0.5, 0.6249], ["Ge", "1c", 0.5, 0.5, 0.5], ["Ge", "1d", 0, 0, 0.5], ["Ge", "2g", 0, 0.5, 0.8761]], "relaxed_in": "r²SCAN", "starting_structure": "a calculated one from the Alexandria database"}, "values": {"magnetic_order": "antiferromagnetic", "kind_of_order_is_decided_in_this_method": true, "net_moment_μB_per_formula_unit": 0.0, "site_moments_μB": {"Co": [1.63, -1.63]}, "with_spin_orbit": {"sizes_of_spin_moments_μB": {"Co": 1.62}}, "without_it_on_the_same_k_points": {"sizes_of_spin_moments_μB": {"Co": 1.63}}, "list_of_orders": [{"order": "the ground state's order (spins opposed in all of the Co–Co pairs at 4.35 Å and none at 10.04 Å)", "energy_meV_per_magnetic_atom": -39}, {"order": "spins opposed in all of the Co–Co pairs at 4.35 Å and half at 10.04 Å", "energy_meV_per_magnetic_atom": -34}, {"order": "spins opposed in all of the Co–Co pairs at 4.35 Å and all at 10.04 Å", "energy_meV_per_magnetic_atom": -31}, {"order": "parallel spins", "energy_meV_per_magnetic_atom": 0}]}, "ground_state": {"method": "r²SCAN", "program": "dft", "energy_above_hull_meV_per_atom": 1}, "notes_on_the_results": {"notes": ["By their coarse meshes of k-points, the list's energies can be several meV off.", "Spins are opposed in all of the Co–Co pairs at 4.35 Å and in none at 6.15 Å. The spins form alternating (110) layers, 3.1 Å apart.", "This is the lowest state found from eight collinear starts. The list's distances and energies, per Co, are from rougher runs with fewer k-points, on the structure relaxed from parallel spins. With the two compared states relaxed and with the full k-points, this state lies 36 meV per Co below parallel spins. The list leaves out further states, from +4.6 up."]}}